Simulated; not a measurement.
{"formula": "CaAgZn", "space_group": "Imm2", "property": "relaxed structure and formation energy", "method": {"name": "r²SCAN", "program": "dft", "known_error": "On alloys and other crystals with few anions or none in our tests, it missed measured formation enthalpies by 0.05 eV per atom and volumes by 1.5% on average. Its competing phases and elements may have used any of our builds. Put on one zero, their energies agreed within 0.13 meV per atom in nine of ten, but about one magnetic run in fifty ended in another state."}, "notes": ["A learned potential took the relaxation's first steps, and DFT finished it. No distortion of lower symmetry was looked for, except any that an order of spins or orbitals brings, so the crystal may be unstable against one.", "The hull is built from a list of measured and predicted phases of these elements, in the same method. Most of those were relaxed by a learned potential and then loosely by DFT, which in a few left the potential's cell as it was.", "In our tests the cohesive energies of 22 transition metals missed by 0.4 eV per atom on average, and a compound carries its elements' errors in proportion.", "The states at the Fermi level are averaged over about 0.1 eV.", "A label such as Ca1 counts that element's sites, in the structure's order.", "The formation energy is relative to fcc Ca, fcc Ag and hcp Zn."], "structure": {"cell": {"a": 4.591, "b": 7.449, "c": 7.671}, "sites": [["Ca", "2a", 0, 0, 0], ["Ca", "2b", 0, 0.5, 0.1009], ["Ag", "4d", 0, 0.1976, 0.3895], ["Zn", "4d", 0, 0.3187, 0.7163]], "relaxed_in": "r²SCAN", "before_relaxation": {"source": "a calculated one from the Open Quantum Materials Database", "space_group": "Imm2", "cell": {"a": 4.66, "b": 7.304, "c": 7.893}, "sites": [["Ca", "2a", 0, 0, 0], ["Ca", "2b", 0, 0.5, 0.0854], ["Ag", "4d", 0, 0.2045, 0.3794], ["Zn", "4d", 0, 0.3087, 0.7086]]}}, "values": {"formation_energy_eV_per_atom": -0.303, "energy_above_hull_meV_per_atom": 0, "cohesive_energy_eV_per_atom": 2.44, "band_gap_eV": 0.0, "states_at_fermi_level_per_eV_per_atom": 0.55, "unenhanced_sommerfeld_coefficient_mJ_per_K2_per_mol_of_atoms": 1.3, "density_g_per_cm3": 5.4, "volume_Å3_per_atom": 21.86, "magnetic_order": "none", "dimensions_of_bonding": 3, "is_polar": true, "nearest_neighbours_Å": {"Ag–Zn": 2.65, "Ca–Zn": 3.14, "Ca–Ag": 3.16}, "neighbours": {"Ca1": "6 Zn (4 at 3.14 and 2 at 3.22 Å), 6 Ag at 3.33 Å and 4 Ca (2 at 3.80 and 2 at 3.83 Å)", "Ca2": "6 Ag (2 at 3.16 and 4 at 3.17 Å), 6 Zn (2 at 3.25 and 4 at 3.42 Å) and 4 Ca (2 at 3.80 and 2 at 3.83 Å)", "Ag": "3 Zn (2 at 2.65 and 1 at 2.66 Å), 1 Ag at 2.94 Å and 6 Ca (1 at 3.16, 2 at 3.17 and 3 at 3.33 Å)", "Zn": "3 Ag (2 at 2.65 and 1 at 2.66 Å), 1 Zn at 2.70 Å and 6 Ca at 3.14 to 3.42 Å"}, "lowest_mixture_of_other_formulas": [{"formula": "Ca2Ag3Zn", "space_group": "Cm", "share_of_atoms": 0.667, "formation_energy_eV_per_atom": -0.294, "structure_is_from": "OQMD"}, {"formula": "CaZn2", "space_group": "Imma", "share_of_atoms": 0.333, "formation_energy_eV_per_atom": -0.318, "structure_is_from": "the Materials Project"}], "energy_above_that_mixture_meV_per_atom": -1}, "notes_on_the_results": {"notes": ["Another structure of this formula, one from the Materials Project in space group C2/m, lies 4 meV per atom above the crystal, which counts as a tie, and has nearly the same volume.", "No lower state came from starting with parallel or opposed spins."]}, "run_times": {"relaxation_and_ground_state": ["The learned potential PET-MAD, first guess at the structure, which DFT may not use (6 atoms): 13 s on 4 vCPUs (AMD EPYC).", "r²SCAN single point, 9 runs: from 9 s (6 atoms, 256 k-points, light settings) to 45 s (12 atoms, 128 k-points, spin-polarised, light settings) on 4 vCPUs (AMD EPYC), summing to 3.4 min.", "r²SCAN single point, 2 runs (12 atoms, 128 k-points, spin-polarised, light settings): 14 to 15 s each on 16 vCPUs (AMD EPYC).", "r²SCAN relaxation (6 atoms, 288 k-points, 4 steps): 20 s on 4 vCPUs (AMD EPYC).", "r²SCAN single point with band energies (6 atoms, 360 k-points, bands at 231 k-points): 32 s on 4 vCPUs (AMD EPYC).", "Together these used 26 vCPU-minutes."]}}